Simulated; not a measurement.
{"material": "ScRu on 6H-SiC(000-1)", "family": "contacts to silicon carbide", "design": {"semiconductor": "6H-SiC", "face": "(000-1)", "contact": "ScRu"}, "name": "ScRu on 6H-SiC(000-1)", "semiconductor": "6H-SiC", "semiconductor_face": "(000-1)", "contact": "ScRu", "contact_structure": "relaxed from COD 1523180", "contact_space_group": "Pm-3m", "spin": "none, so any magnetic order is left out", "terminating_element": null, "segregated_element": null, "method": "Periodic cells of alternating semiconductor and contact, each with two interfaces and its own orientation of the contact, which takes the strain. The learned potential PET-MAD chose each cell's endings and arrangement. Our DFT code then relaxed all but the semiconductor's middle in r²SCAN (PAW, 480 eV). A barrier joins r²SCAN's Fermi level to the bulk's HSE06 band edges through the electrostatic potential in that middle, with spin–orbit coupling in the valence edge. It is the named face's, and the interface energy is the mean of that face's and the opposite one's. The interface energy is against the bulk semiconductor and the strained contact, whose strain energy is the learned potential's, at the chemical potentials given, which are in the middle of any range that is left free, and against the pure element for any added atoms. That with no reservoir has each cell at the potentials that favour it least, of those that the two crystals allow. A relaxation has settled once its forces are under 0.12 eV/Å and the next step promises under 0.03 eV, or once they are under 0.35 eV/Å and two steps have gained under 0.03 eV.", "check_against_measurements": {"summary": "This method failed its comparison with measurements on such contacts. Against 8 published barriers of cleanly laid or reacted contacts on bare 6H-SiC, it was 0.39 eV off (root mean square), and 0.18 eV too high on average. Seven more, on oxygen-covered 3C-SiC, were 0.71 eV too low. Over all 15, the difference between two contacts was 0.51 eV off, which is worse than the 0.41 eV of predicting none, and had the right sign in only 12 of 23 pairs that differ by 0.2 eV or more. Most compounds, and interface energies, are unchecked. The calculated gaps are 0.11 to 0.14 eV under the measured ones in Hara's thesis (Kyoto University). So these values are this method's, and aren't known to be a real contact's.", "properties": {}}, "notes": ["on this polar face the barrier is rough, as the potential's slope in the semiconductor's middle is followed in a straight line to the face", "every interface is clean and at 0 K; the search lets the outer 3 to 4 Å of each crystal mix, which for a reactive metal can take up most or all of the contact, as that may be only 11 Å thick", "the search is short and can miss the lowest arrangement, and the barriers have no image lowering or band bending", "the k-mesh is shifted to leave out the zone's centre, so states at a band's very edge aren't sampled; a negative barrier means that the Fermi level lies in the band, and its size is rough", "VASP supplied the band edges' small steps from the k-mesh to the true extrema, and the spin–orbit shift", "the search could add or remove outer atoms, so the element that meets the contact needn't be the one that usually ends this face"], "caution": "Some of these results are doubtful; see the notes after them.", "electron_barrier_eV": 1.65, "hole_barrier_eV": 1.26, "hse06_band_gap_eV": 2.91, "interface_energy_J_per_m2": 1.0, "interface_energy_with_no_reservoir_J_per_m2": 1.55, "values_are": "means over the cells", "cells_without_a_result": 0, "barrier_standard_error_eV": 0.16, "barrier_standard_error_is": "from the 0.27 eV by which such a contact's cells usually scatter", "chemical_potentials_against_the_elements_eV": {"Si": -0.36, "C": -0.36, "Sc": -0.58, "Ru": -0.58}, "cells": [{"contact_face": "(110)", "contact_strains_percent": [5.4, -5.6], "area_angstrom2": 57.4, "formula": "C56Ru22Sc26Si63", "electron_barrier_eV": 1.61, "hole_barrier_eV": 1.3, "interface_energy_J_per_m2": 0.79, "rough_electron_barrier_at_the_opposite_face_eV": 0.99, "k_mesh": [6, 4, 1], "largest_force_eV_per_angstrom": 0.067, "relaxation_settled": true, "thickest_mixed_layer_angstrom": 2.6, "contact_atoms": 48, "contact_atoms_over_3.6_angstrom_from_the_semiconductors": 26, "structure_from_the_learned_potential": {"lattice_angstrom": [[4.615, 2.664, 0.0], [-7.692, 7.993, 0.0], [3.109, -3.741, 36.24]], "species": ["Sc", "Sc", "Sc", "Ru", "Sc", "Ru", "Ru", "Ru", "Ru", "Sc", "Sc", "Sc", "Sc", "Ru", "Sc", "Ru", "Si", "Si", "Si", "Si", "Si", "Si", "Si", "C", "C", "C", "C", "C", "C", "C", "Si", "Si", "Si", "Si", "Si", "Si", "Si", "C", "C", "C", "C", "C", "C", "C", "Si", "Si", "Si", "Si", "Si", "Si", "Si", "C", "C", "C", "C", "C", "C", "C", "Si", "Si", "Si", "Si", "Si", "Si", "Si", "C", "C", "C", "C", "C", "C", "C", "Si", "Si", "Si", "Si", "Si", "Si", "Si", "C", "C", "C", "C", "C", "C", "C", "Si", "Si", "Si", "Si", "Si", "Si", "Si", "C", "C", "C", "C", "C", "C", "C", "Si", "Si", "Si", "Si", "Si", "Si", "Si", "C", "C", "C", "C", "C", "C", "C", "Si", "Si", "Si", "Si", "Si", "Si", "Si", "C", "C", "C", "C", "C", "C", "C", "Si", "Si", "Si", "Si", "Si", "Sc", "Sc", "Ru", "Ru", "Ru", "Sc", "Sc", "Sc", "Si", "Si", "Ru", "Ru", "Ru", "Sc", "Sc", "Ru", "Sc", "Sc", "Ru", "Ru", "Ru", "Ru", "Sc", "Sc", "Sc", "Sc", "Ru", "Ru", "Ru", "Ru", "Sc", "Sc", "Sc", "Sc"], "cartesian_positions_angstrom": [[-0.124, 7.497, -15.137], [1.552, 2.292, -15.152], [-3.063, 8.869, -15.17], [-0.717, 0.893, -15.036], [-1.445, 3.552, -15.013], [-5.439, 7.584, -14.989], [-2.472, 6.174, -14.912], [0.801, 4.956, -14.705], [-4.35, 9.45, -12.866], [-4.263, 6.673, -12.764], [-6.718, 8.549, -12.754], [2.683, 3.794, -12.691], [-1.231, 5.973, -12.651], [-2.062, 8.408, -12.581], [-3.045, 3.615, -12.45], [-0.098, 3.519, -12.032], [-4.595, 9.703, -10.492], [-6.184, 7.011, -10.424], [0.007, 7.191, -10.4], [-2.962, 7.218, -10.391], [-0.05, 1.758, -10.372], [1.491, 4.43, -10.319], [-1.521, 4.461, -10.312], [-6.18, 8.841, -9.847], [-4.551, 6.284, -9.8], [3.038, 3.512, -9.795], [-3.08, 3.574, -9.778], [-1.49, 6.245, -9.75], [-0.019, 3.529, -9.724], [-3.086, 8.908, -9.653], [-6.161, 8.866, -7.913], [-4.595, 6.245, -7.887], [3.067, 3.534, -7.886], [-3.083, 3.561, -7.867], [-1.522, 6.232, -7.856], [-0.009, 3.537, -7.84], [-3.08, 8.894, -7.82], [1.534, 2.647, -7.267], [-1.552, 2.654, -7.261], [-3.068, 5.338, -7.258], [0.006, 5.323, -7.25], [-1.517, 8.006, -7.249], [-4.626, 8.001, -7.242], [-0.004, 0.016, -7.242], [-4.62, 7.996, -5.349], [-3.074, 5.334, -5.352], [-1.528, 7.998, -5.349], [-1.543, 2.66, -5.353], [0.003, 5.328, -5.347], [0.0, 0.009, -5.349], [1.54, 2.656, -5.357], [1.538, 0.889, -4.717], [-4.61, 6.22, -4.719], [-3.075, 8.884, -4.726], [-3.075, 3.555, -4.724], [-1.535, 6.218, -4.724], [3.071, 3.552, -4.723], [-0.0, 3.548, -4.729], [1.538, 0.888, -2.831], [-4.615, 6.217, -2.831], [-3.077, 8.882, -2.831], [-3.077, 3.553, -2.831], [-1.538, 6.217, -2.831], [3.077, 3.553, -2.831], [0.0, 3.553, -2.831], [0.0, 1.776, -2.204], [-6.153, 7.105, -2.204], [-4.615, 9.77, -2.204], [0.0, 7.105, -2.204], [-3.077, 7.105, -2.204], [1.538, 4.441, -2.204], [-1.538, 4.441, -2.204], [0.0, 1.776, -0.317], [-6.153, 7.105, -0.317], [-4.615, 9.77, -0.317], [0.0, 7.105, -0.317], [-3.077, 7.105, -0.317], [1.538, 4.441, -0.317], [-1.538, 4.441, -0.317], [-4.615, 7.993, 0.307], [-3.077, 5.329, 0.307], [-1.538, 7.993, 0.307], [-1.538, 2.664, 0.307], [0.0, 5.329, 0.307], [0.0, 0.0, 0.307], [1.538, 2.664, 0.307], [-4.615, 7.993, 2.2], [-3.077, 5.329, 2.2], [-1.538, 7.993, 2.2], [-1.538, 2.664, 2.2], [0.0, 5.329, 2.2], [0.0, 0.0, 2.2], [1.538, 2.664, 2.2], [0.0, 1.776, 2.831], [-6.153, 7.105, 2.831], [-4.615, 9.77, 2.831], [0.0, 7.105, 2.831], [-3.077, 7.105, 2.831], [1.538, 4.441, 2.831], [-1.538, 4.441, 2.831], [0.004, 1.771, 4.725], [-6.155, 7.105, 4.724], [-4.622, 9.767, 4.725], [0.0, 7.103, 4.711], [-3.073, 7.108, 4.718], [1.535, 4.439, 4.718], [-1.535, 4.439, 4.717], [1.537, 0.88, 5.382], [-4.611, 6.221, 5.328], [-3.087, 8.894, 5.36], [-3.073, 3.55, 5.334], [-1.538, 6.213, 5.33], [3.078, 3.551, 5.349], [0.004, 3.54, 5.356], [3.08, 3.56, 7.226], [-3.107, 3.536, 7.221], [-4.638, 6.193, 7.211], [-0.001, 3.569, 7.255], [-1.524, 6.226, 7.227], [-3.069, 8.874, 7.257], [-6.144, 8.865, 7.289], [-1.54, 7.985, 7.805], [-3.08, 5.316, 7.808], [-0.002, 5.324, 7.828], [1.56, 2.652, 7.869], [-1.554, 2.675, 7.859], [-4.599, 7.963, 7.886], [-0.013, 0.029, 7.941], [-3.12, 5.447, 9.679], [1.749, 2.756, 9.73], [-1.682, 2.604, 9.749], [-4.469, 7.728, 9.797], [4.305, 2.974, 9.846], [-1.726, 8.399, 9.951], [-0.18, 5.338, 10.009], [0.061, 2.753, 11.31], [-2.739, 3.853, 11.562], [-3.816, 9.283, 11.57], [-6.218, 8.168, 11.948], [-3.158, 6.594, 12.004], [2.686, 3.747, 12.036], [-0.529, 7.341, 12.188], [0.108, 4.923, 12.557], [-1.457, 5.846, 14.115], [-0.062, 0.505, 14.132], [-4.6, 7.192, 14.144], [-2.301, 8.563, 14.212], [-0.811, 3.077, 14.323], [1.516, 4.465, 14.317], [2.311, 1.8, 14.401], [-3.743, 4.513, 14.438], [0.779, 2.475, 16.58], [-3.826, 9.145, 16.541], [-2.281, 3.812, 16.58], [-0.751, 7.844, 16.535], [3.12, 3.787, 16.656], [-6.144, 7.802, 16.582], [-0.016, 5.145, 16.623], [-3.05, 6.548, 16.602], [0.009, 0.458, 18.946], [-4.59, 7.181, 18.909], [1.535, 4.455, 18.895], [-1.521, 5.84, 18.889], [2.298, 1.782, 18.88], [-2.283, 8.534, 18.879], [-0.781, 3.131, 18.889], [-3.823, 4.512, 18.855]]}, "structure_relaxed_in_r2scan": {"lattice_angstrom": [[4.615, 2.664, 0.0], [-7.692, 7.993, 0.0], [3.125, -3.784, 36.211]], "species": ["Sc", "Sc", "Sc", "Ru", "Sc", "Ru", "Ru", "Ru", "Ru", "Sc", "Sc", "Sc", "Sc", "Ru", "Sc", "Ru", "Si", "Si", "Si", "Si", "Si", "Si", "Si", "C", "C", "C", "C", "C", "C", "C", "Si", "Si", "Si", "Si", "Si", "Si", "Si", "C", "C", "C", "C", "C", "C", "C", "Si", "Si", "Si", "Si", "Si", "Si", "Si", "C", "C", "C", "C", "C", "C", "C", "Si", "Si", "Si", "Si", "Si", "Si", "Si", "C", "C", "C", "C", "C", "C", "C", "Si", "Si", "Si", "Si", "Si", "Si", "Si", "C", "C", "C", "C", "C", "C", "C", "Si", "Si", "Si", "Si", "Si", "Si", "Si", "C", "C", "C", "C", "C", "C", "C", "Si", "Si", "Si", "Si", "Si", "Si", "Si", "C", "C", "C", "C", "C", "C", "C", "Si", "Si", "Si", "Si", "Si", "Si", "Si", "C", "C", "C", "C", "C", "C", "C", "Si", "Si", "Si", "Si", "Si", "Sc", "Sc", "Ru", "Ru", "Ru", "Sc", "Sc", "Sc", "Si", "Si", "Ru", "Ru", "Ru", "Sc", "Sc", "Ru", "Sc", "Sc", "Ru", "Ru", "Ru", "Ru", "Sc", "Sc", "Sc", "Sc", "Ru", "Ru", "Ru", "Ru", "Sc", "Sc", "Sc", "Sc"], "cartesian_positions_angstrom": [[-0.091, 7.527, -15.152], [1.594, 2.308, -15.18], [-3.043, 8.908, -15.248], [-0.685, 0.918, -15.074], [-1.424, 3.576, -15.022], [-5.424, 7.634, -15.059], [-2.442, 6.225, -14.951], [0.82, 4.98, -14.731], [-4.276, 9.474, -12.866], [-4.217, 6.738, -12.863], [-6.654, 8.606, -12.759], [2.707, 3.834, -12.76], [-1.25, 6.051, -12.648], [-2.011, 8.504, -12.705], [-3.077, 3.669, -12.485], [-0.041, 3.495, -12.058], [-4.608, 9.715, -10.486], [-6.188, 6.998, -10.441], [0.003, 7.167, -10.394], [-3.0, 7.17, -10.406], [-0.05, 1.755, -10.37], [1.508, 4.44, -10.338], [-1.531, 4.469, -10.348], [-6.181, 8.836, -9.84], [-4.581, 6.257, -9.769], [3.042, 3.516, -9.771], [-3.077, 3.569, -9.767], [-1.504, 6.24, -9.734], [-0.019, 3.537, -9.747], [-3.094, 8.884, -9.669], [-6.166, 8.855, -7.911], [-4.605, 6.235, -7.878], [3.066, 3.532, -7.878], [-3.079, 3.559, -7.869], [-1.528, 6.226, -7.857], [-0.008, 3.539, -7.85], [-3.085, 8.882, -7.834], [1.528, 2.643, -7.266], [-1.548, 2.653, -7.257], [-3.072, 5.333, -7.248], [0.005, 5.32, -7.25], [-1.527, 7.998, -7.238], [-4.629, 7.995, -7.236], [-0.008, 0.004, -7.239], [-4.623, 7.993, -5.348], [-3.076, 5.33, -5.351], [-1.533, 7.994, -5.348], [-1.543, 2.66, -5.354], [0.002, 5.325, -5.35], [-0.001, 0.002, -5.35], [1.536, 2.654, -5.358], [1.535, 0.887, -4.716], [-4.612, 6.218, -4.717], [-3.078, 8.881, -4.722], [-3.077, 3.552, -4.723], [-1.536, 6.215, -4.721], [3.071, 3.55, -4.724], [-0.001, 3.548, -4.727], [1.538, 0.888, -2.831], [-4.615, 6.217, -2.831], [-3.077, 8.882, -2.831], [-3.077, 3.553, -2.831], [-1.538, 6.217, -2.831], [3.077, 3.553, -2.831], [0.0, 3.553, -2.831], [0.0, 1.776, -2.204], [-6.153, 7.105, -2.204], [-4.615, 9.77, -2.204], [0.0, 7.105, -2.204], [-3.077, 7.105, -2.204], [1.538, 4.441, -2.204], [-1.538, 4.441, -2.204], [0.0, 1.776, -0.317], [-6.153, 7.105, -0.317], [-4.615, 9.77, -0.317], [0.0, 7.105, -0.317], [-3.077, 7.105, -0.317], [1.538, 4.441, -0.317], [-1.538, 4.441, -0.317], [-4.615, 7.993, 0.307], [-3.077, 5.329, 0.307], [-1.538, 7.993, 0.307], [-1.538, 2.664, 0.307], [0.0, 5.329, 0.307], [0.0, 0.0, 0.307], [1.538, 2.664, 0.307], [-4.615, 7.993, 2.2], [-3.077, 5.329, 2.2], [-1.538, 7.993, 2.2], [-1.538, 2.664, 2.2], [0.0, 5.329, 2.2], [0.0, 0.0, 2.2], [1.538, 2.664, 2.2], [0.0, 1.776, 2.831], [-6.153, 7.105, 2.831], [-4.615, 9.77, 2.831], [0.0, 7.105, 2.831], [-3.077, 7.105, 2.831], [1.538, 4.441, 2.831], [-1.538, 4.441, 2.831], [0.002, 1.775, 4.725], [-6.159, 7.105, 4.727], [-4.623, 9.766, 4.73], [-0.006, 7.107, 4.715], [-3.079, 7.109, 4.723], [1.53, 4.444, 4.718], [-1.541, 4.444, 4.718], [1.532, 0.88, 5.381], [-4.618, 6.224, 5.332], [-3.088, 8.895, 5.363], [-3.078, 3.555, 5.33], [-1.545, 6.218, 5.328], [3.073, 3.554, 5.34], [-0.004, 3.544, 5.346], [3.068, 3.563, 7.214], [-3.117, 3.542, 7.219], [-4.644, 6.2, 7.22], [-0.017, 3.576, 7.244], [-1.532, 6.231, 7.228], [-3.073, 8.872, 7.269], [-6.154, 8.867, 7.293], [-1.539, 7.987, 7.828], [-3.091, 5.32, 7.8], [-0.012, 5.328, 7.815], [1.543, 2.662, 7.85], [-1.566, 2.673, 7.851], [-4.605, 7.973, 7.897], [-0.032, 0.029, 7.946], [-3.086, 5.481, 9.66], [1.65, 2.848, 9.696], [-1.702, 2.605, 9.731], [-4.501, 7.721, 9.805], [4.259, 2.923, 9.839], [-1.768, 8.4, 9.997], [-0.212, 5.361, 9.995], [0.031, 2.734, 11.305], [-2.79, 3.838, 11.511], [-3.764, 9.248, 11.601], [-6.218, 8.279, 11.908], [-3.15, 6.573, 11.996], [2.691, 3.692, 12.002], [-0.537, 7.331, 12.194], [0.185, 4.931, 12.554], [-1.406, 5.844, 14.107], [-0.035, 0.501, 14.125], [-4.55, 7.173, 14.14], [-2.257, 8.571, 14.176], [-0.759, 3.053, 14.28], [1.573, 4.429, 14.325], [2.374, 1.774, 14.41], [-3.68, 4.496, 14.399], [0.823, 2.452, 16.55], [-3.774, 9.131, 16.529], [-2.219, 3.807, 16.532], [-0.691, 7.83, 16.496], [3.164, 3.773, 16.62], [-6.094, 7.784, 16.547], [0.053, 5.127, 16.578], [-2.994, 6.541, 16.548], [0.067, 0.437, 18.912], [-4.539, 7.163, 18.874], [1.592, 4.447, 18.844], [-1.467, 5.823, 18.809], [2.348, 1.769, 18.845], [-2.232, 8.518, 18.844], [-0.719, 3.108, 18.841], [-3.767, 4.502, 18.797]]}}, {"contact_face": "(111)", "contact_strains_percent": [2.2, 2.2], "area_angstrom2": 73.8, "formula": "C72Ru28Sc30Si80", "electron_barrier_eV": 1.61, "hole_barrier_eV": 1.3, "interface_energy_J_per_m2": 1.15, "rough_electron_barrier_at_the_opposite_face_eV": 1.71, "k_mesh": [4, 4, 1], "largest_force_eV_per_angstrom": 0.088, "relaxation_settled": true, "thickest_mixed_layer_angstrom": 2.3, "contact_atoms": 58, "contact_atoms_over_3.6_angstrom_from_the_semiconductors": 35, "structure_from_the_learned_potential": {"lattice_angstrom": [[9.23, 0.0, 0.0], [4.615, 7.993, 0.0], [-0.874, -1.112, 35.506]], "species": ["Ru", "Ru", "Ru", "Ru", "Sc", "Sc", "Sc", "Sc", "Ru", "Ru", "Ru", "Ru", "Sc", "Sc", "Sc", "Sc", "Si", "Si", "Si", "Si", "Si", "Si", "Si", "Si", "C", "C", "C", "C", "C", "C", "C", "C", "C", "Si", "Si", "Si", "Si", "Si", "Si", "Si", "Si", "Si", "C", "C", "C", "C", "C", "C", "C", "C", "C", "Si", "Si", "Si", "Si", "Si", "Si", "Si", "Si", "Si", "C", "C", "C", "C", "C", "C", "C", "C", "C", "Si", "Si", "Si", "Si", "Si", "Si", "Si", "Si", "Si", "C", "C", "C", "C", "C", "C", "C", "C", "C", "Si", "Si", "Si", "Si", "Si", "Si", "Si", "Si", "Si", "C", "C", "C", "C", "C", "C", "C", "C", "C", "Si", "Si", "Si", "Si", "Si", "Si", "Si", "Si", "Si", "C", "C", "C", "C", "C", "C", "C", "C", "C", "Si", "Si", "Si", "Si", "Si", "Si", "Si", "Si", "Si", "C", "C", "C", "C", "C", "C", "C", "C", "C", "Si", "Si", "Si", "Si", "Si", "Si", "Si", "Si", "Si", "C", "C", "C", "C", "C", "C", "C", "C", "C", "Sc", "Si", "Si", "Si", "Sc", "Si", "Si", "Si", "Si", "Si", "Ru", "Si", "Ru", "Ru", "Ru", "Sc", "Sc", "Sc", "Sc", "Ru", "Ru", "Ru", "Ru", "Sc", "Sc", "Sc", "Sc", "Ru", "Ru", "Ru", "Ru", "Sc", "Sc", "Sc", "Sc", "Ru", "Ru", "Ru", "Ru", "Sc", "Sc", "Sc", "Sc", "Ru", "Ru", "Ru", "Ru", "Sc", "Sc", "Sc", "Sc"], "cartesian_positions_angstrom": [[10.008, 3.099, -14.764], [5.38, 3.098, -14.756], [7.694, 7.114, -14.762], [12.309, 7.103, -14.522], [7.696, 1.62, -13.773], [5.251, 5.852, -13.768], [10.136, 5.848, -13.771], [3.081, 1.776, -13.759], [7.694, 4.44, -13.104], [0.835, 0.481, -12.601], [5.32, 0.483, -12.601], [3.08, 4.365, -12.598], [7.694, 6.89, -12.321], [9.814, 3.217, -12.321], [5.578, 3.22, -12.317], [12.31, 7.106, -11.148], [7.693, 4.444, -10.648], [6.171, 1.582, -10.361], [9.409, 7.193, -10.361], [5.976, 7.192, -10.364], [9.214, 1.58, -10.36], [4.454, 4.556, -10.363], [10.929, 4.558, -10.359], [3.074, 1.779, -10.342], [7.692, 6.271, -9.958], [6.11, 3.53, -9.958], [9.273, 3.53, -9.958], [4.606, 6.225, -9.696], [10.777, 6.227, -9.694], [7.692, 0.879, -9.695], [3.076, 3.528, -9.644], [4.589, 0.907, -9.644], [1.562, 0.905, -9.641], [7.693, 6.225, -7.972], [6.148, 3.552, -7.973], [9.236, 3.551, -7.972], [4.594, 6.231, -7.876], [10.789, 6.232, -7.874], [7.692, 0.866, -7.875], [3.077, 3.55, -7.79], [4.611, 0.893, -7.79], [1.543, 0.892, -7.788], [9.219, 5.324, -7.305], [6.165, 5.325, -7.306], [7.692, 2.679, -7.306], [4.634, 2.677, -7.224], [10.75, 2.678, -7.224], [7.692, 7.974, -7.224], [12.307, 5.333, -7.216], [13.844, 7.994, -7.215], [10.77, 7.995, -7.215], [-0.002, -0.001, -5.34], [1.527, 2.673, -5.338], [3.078, 5.334, -5.34], [3.078, -0.013, -5.338], [4.628, 2.672, -5.339], [6.163, 5.325, -5.386], [6.158, -0.0, -5.34], [7.692, 2.676, -5.386], [9.222, 5.325, -5.386], [7.693, 0.899, -4.719], [9.222, 3.558, -4.722], [10.76, 6.213, -4.719], [1.54, 0.889, -4.713], [3.078, 3.553, -4.713], [4.624, 6.212, -4.719], [4.615, 0.889, -4.713], [6.162, 3.559, -4.722], [7.692, 6.208, -4.722], [7.692, 0.888, -2.831], [9.23, 3.553, -2.831], [10.768, 6.217, -2.831], [1.538, 0.888, -2.831], [3.077, 3.553, -2.831], [4.615, 6.217, -2.831], [4.615, 0.888, -2.831], [6.153, 3.553, -2.831], [7.692, 6.217, -2.831], [6.153, 1.776, -2.204], [7.692, 4.441, -2.204], [9.23, 7.105, -2.204], [9.23, 1.776, -2.204], [10.768, 4.441, -2.204], [12.307, 7.105, -2.204], [3.077, 1.776, -2.204], [4.615, 4.441, -2.204], [6.153, 7.105, -2.204], [6.153, 1.776, -0.317], [7.692, 4.441, -0.317], [9.23, 7.105, -0.317], [9.23, 1.776, -0.317], [10.768, 4.441, -0.317], [12.307, 7.105, -0.317], [3.077, 1.776, -0.317], [4.615, 4.441, -0.317], [6.153, 7.105, -0.317], [0.0, 0.0, 0.307], [1.538, 2.664, 0.307], [3.077, 5.329, 0.307], [3.077, 0.0, 0.307], [4.615, 2.664, 0.307], [6.153, 5.329, 0.307], [6.153, 0.0, 0.307], [7.692, 2.664, 0.307], [9.23, 5.329, 0.307], [0.0, 0.0, 2.2], [1.538, 2.664, 2.2], [3.077, 5.329, 2.2], [3.077, 0.0, 2.2], [4.615, 2.664, 2.2], [6.153, 5.329, 2.2], [6.153, 0.0, 2.2], [7.692, 2.664, 2.2], [9.23, 5.329, 2.2], [6.153, 1.776, 2.831], [7.692, 4.441, 2.831], [9.23, 7.105, 2.831], [9.23, 1.776, 2.831], [10.768, 4.441, 2.831], [12.307, 7.105, 2.831], [3.077, 1.776, 2.831], [4.615, 4.441, 2.831], [6.153, 7.105, 2.831], [6.158, 1.783, 4.712], [7.692, 4.434, 4.72], [9.229, 7.097, 4.715], [9.232, 1.771, 4.725], [10.764, 4.431, 4.713], [12.311, 7.104, 4.72], [3.072, 1.781, 4.712], [4.615, 4.439, 4.735], [6.15, 7.105, 4.725], [7.689, 0.886, 5.341], [9.229, 3.546, 5.35], [10.78, 6.203, 5.323], [1.544, 0.886, 5.352], [3.066, 3.561, 5.363], [4.616, 6.213, 5.392], [4.615, 0.889, 5.285], [6.16, 3.562, 5.37], [7.678, 6.208, 5.343], [4.622, 0.896, 7.156], [10.787, 6.195, 7.207], [7.64, 0.864, 7.236], [7.674, 6.201, 7.236], [9.226, 3.588, 7.254], [3.091, 3.546, 7.266], [1.593, 0.864, 7.253], [4.615, 6.22, 7.305], [6.127, 3.54, 7.282], [4.607, 2.649, 7.797], [10.731, 7.97, 7.811], [9.232, 5.342, 7.827], [9.229, 0.025, 7.838], [7.685, 2.656, 7.848], [1.537, 2.657, 7.86], [7.746, 7.986, 7.848], [3.083, 5.324, 7.95], [6.143, 5.32, 7.974], [9.266, 7.034, 9.247], [9.174, 0.394, 9.654], [7.902, 2.471, 9.687], [10.498, 2.478, 9.703], [4.366, 2.146, 9.859], [12.346, 5.351, 9.883], [6.051, 5.286, 9.904], [2.276, 0.436, 11.155], [6.548, 0.729, 11.203], [9.178, 4.789, 11.214], [4.68, 6.911, 11.345], [4.538, 4.383, 11.466], [6.753, 3.376, 11.454], [2.255, 3.523, 11.479], [9.115, 7.431, 11.739], [9.136, 1.97, 12.527], [11.455, 6.058, 12.599], [6.874, 5.95, 12.662], [4.461, 1.973, 12.876], [2.145, 0.664, 13.451], [6.859, 0.696, 13.466], [9.144, 4.643, 13.479], [4.516, 4.673, 13.662], [4.528, 7.327, 14.488], [2.159, 3.356, 14.517], [6.857, 3.317, 14.524], [9.138, 7.293, 14.532], [11.445, 6.001, 15.345], [9.128, 1.992, 15.281], [6.824, 5.987, 15.36], [4.509, 1.986, 15.408], [2.194, 0.665, 16.306], [4.504, 4.67, 16.37], [6.841, 0.641, 16.327], [9.138, 4.665, 16.335], [9.135, 7.32, 17.206], [6.826, 3.317, 17.183], [4.514, 7.327, 17.196], [2.2, 3.326, 17.206], [9.154, 1.983, 18.063], [11.434, 5.993, 18.129], [4.49, 1.971, 18.092], [6.828, 6.025, 18.075], [2.204, 0.662, 19.025], [4.488, 4.674, 19.065], [6.825, 0.631, 19.05], [9.156, 4.67, 19.05], [6.826, 3.327, 19.784], [9.135, 7.32, 19.928], [2.205, 3.331, 19.928], [4.512, 7.324, 19.924]]}, "structure_relaxed_in_r2scan": {"lattice_angstrom": [[9.23, 0.0, 0.0], [4.615, 7.993, 0.0], [-0.863, -1.096, 35.451]], "species": ["Ru", "Ru", "Ru", "Ru", "Sc", "Sc", "Sc", "Sc", "Ru", "Ru", "Ru", "Ru", "Sc", "Sc", "Sc", "Sc", "Si", "Si", "Si", "Si", "Si", "Si", "Si", "Si", "C", "C", "C", "C", "C", "C", "C", "C", "C", "Si", "Si", "Si", "Si", "Si", "Si", "Si", "Si", "Si", "C", "C", "C", "C", "C", "C", "C", "C", "C", "Si", "Si", "Si", "Si", "Si", "Si", "Si", "Si", "Si", "C", "C", "C", "C", "C", "C", "C", "C", "C", "Si", "Si", "Si", "Si", "Si", "Si", "Si", "Si", "Si", "C", "C", "C", "C", "C", "C", "C", "C", "C", "Si", "Si", "Si", "Si", "Si", "Si", "Si", "Si", "Si", "C", "C", "C", "C", "C", "C", "C", "C", "C", "Si", "Si", "Si", "Si", "Si", "Si", "Si", "Si", "Si", "C", "C", "C", "C", "C", "C", "C", "C", "C", "Si", "Si", "Si", "Si", "Si", "Si", "Si", "Si", "Si", "C", "C", "C", "C", "C", "C", "C", "C", "C", "Si", "Si", "Si", "Si", "Si", "Si", "Si", "Si", "Si", "C", "C", "C", "C", "C", "C", "C", "C", "C", "Sc", "Si", "Si", "Si", "Sc", "Si", "Si", "Si", "Si", "Si", "Ru", "Si", "Ru", "Ru", "Ru", "Sc", "Sc", "Sc", "Sc", "Ru", "Ru", "Ru", "Ru", "Sc", "Sc", "Sc", "Sc", "Ru", "Ru", "Ru", "Ru", "Sc", "Sc", "Sc", "Sc", "Ru", "Ru", "Ru", "Ru", "Sc", "Sc", "Sc", "Sc", "Ru", "Ru", "Ru", "Ru", "Sc", "Sc", "Sc", "Sc"], "cartesian_positions_angstrom": [[9.989, 3.118, -14.749], [5.383, 3.115, -14.743], [7.694, 7.102, -14.747], [12.308, 7.109, -14.521], [7.688, 1.62, -13.742], [5.248, 5.855, -13.754], [10.138, 5.856, -13.726], [3.077, 1.78, -13.704], [7.696, 4.446, -13.101], [0.865, 0.505, -12.589], [5.28, 0.509, -12.586], [3.074, 4.323, -12.587], [7.69, 6.866, -12.298], [9.789, 3.229, -12.297], [5.599, 3.241, -12.299], [12.307, 7.107, -11.102], [7.695, 4.442, -10.632], [6.165, 1.591, -10.361], [9.4, 7.186, -10.358], [5.982, 7.185, -10.354], [9.214, 1.59, -10.353], [4.459, 4.546, -10.354], [10.924, 4.545, -10.358], [3.074, 1.774, -10.342], [7.69, 6.267, -9.952], [6.112, 3.53, -9.952], [9.272, 3.527, -9.952], [4.611, 6.217, -9.698], [10.769, 6.216, -9.7], [7.689, 0.888, -9.7], [3.076, 3.523, -9.639], [4.59, 0.901, -9.641], [1.559, 0.9, -9.637], [7.692, 6.222, -7.957], [6.149, 3.549, -7.958], [9.236, 3.55, -7.958], [4.594, 6.227, -7.87], [10.787, 6.227, -7.872], [7.69, 0.866, -7.872], [3.075, 3.545, -7.789], [4.609, 0.89, -7.79], [1.543, 0.891, -7.787], [9.222, 5.323, -7.3], [6.16, 5.324, -7.302], [7.693, 2.672, -7.301], [4.632, 2.674, -7.225], [10.749, 2.674, -7.22], [7.691, 7.971, -7.223], [12.305, 5.328, -7.214], [13.843, 7.993, -7.215], [10.768, 7.992, -7.216], [-0.004, -0.002, -5.338], [1.526, 2.67, -5.336], [3.077, 5.332, -5.338], [3.076, -0.014, -5.338], [4.627, 2.67, -5.339], [6.162, 5.323, -5.382], [6.156, -0.002, -5.338], [7.69, 2.675, -5.382], [9.219, 5.323, -5.38], [7.691, 0.898, -4.719], [9.222, 3.556, -4.722], [10.759, 6.212, -4.719], [1.539, 0.887, -4.713], [3.077, 3.551, -4.714], [4.624, 6.212, -4.719], [4.614, 0.889, -4.714], [6.159, 3.556, -4.722], [7.69, 6.21, -4.722], [7.692, 0.888, -2.831], [9.23, 3.553, -2.831], [10.768, 6.217, -2.831], [1.538, 0.888, -2.831], [3.077, 3.553, -2.831], [4.615, 6.217, -2.831], [4.615, 0.888, -2.831], [6.153, 3.553, -2.831], [7.692, 6.217, -2.831], [6.153, 1.776, -2.204], [7.692, 4.441, -2.204], [9.23, 7.105, -2.204], [9.23, 1.776, -2.204], [10.768, 4.441, -2.204], [12.307, 7.105, -2.204], [3.077, 1.776, -2.204], [4.615, 4.441, -2.204], [6.153, 7.105, -2.204], [6.153, 1.776, -0.317], [7.692, 4.441, -0.317], [9.23, 7.105, -0.317], [9.23, 1.776, -0.317], [10.768, 4.441, -0.317], [12.307, 7.105, -0.317], [3.077, 1.776, -0.317], [4.615, 4.441, -0.317], [6.153, 7.105, -0.317], [0.0, 0.0, 0.307], [1.538, 2.664, 0.307], [3.077, 5.329, 0.307], [3.077, 0.0, 0.307], [4.615, 2.664, 0.307], [6.153, 5.329, 0.307], [6.153, 0.0, 0.307], [7.692, 2.664, 0.307], [9.23, 5.329, 0.307], [0.0, 0.0, 2.2], [1.538, 2.664, 2.2], [3.077, 5.329, 2.2], [3.077, 0.0, 2.2], [4.615, 2.664, 2.2], [6.153, 5.329, 2.2], [6.153, 0.0, 2.2], [7.692, 2.664, 2.2], [9.23, 5.329, 2.2], [6.153, 1.776, 2.831], [7.692, 4.441, 2.831], [9.23, 7.105, 2.831], [9.23, 1.776, 2.831], [10.768, 4.441, 2.831], [12.307, 7.105, 2.831], [3.077, 1.776, 2.831], [4.615, 4.441, 2.831], [6.153, 7.105, 2.831], [6.154, 1.784, 4.709], [7.693, 4.439, 4.722], [9.229, 7.1, 4.716], [9.231, 1.776, 4.726], [10.761, 4.435, 4.716], [12.309, 7.108, 4.719], [3.074, 1.782, 4.712], [4.617, 4.442, 4.732], [6.151, 7.108, 4.723], [7.686, 0.89, 5.336], [9.228, 3.548, 5.358], [10.779, 6.207, 5.331], [1.544, 0.888, 5.347], [3.065, 3.563, 5.352], [4.615, 6.218, 5.378], [4.615, 0.888, 5.284], [6.163, 3.563, 5.362], [7.678, 6.212, 5.35], [4.62, 0.901, 7.146], [10.786, 6.2, 7.217], [7.643, 0.869, 7.22], [7.674, 6.204, 7.245], [9.23, 3.586, 7.26], [3.096, 3.551, 7.254], [1.584, 0.873, 7.24], [4.614, 6.224, 7.283], [6.127, 3.548, 7.27], [4.611, 2.651, 7.778], [10.731, 7.982, 7.815], [9.231, 5.34, 7.857], [9.226, 0.03, 7.831], [7.685, 2.657, 7.842], [1.542, 2.655, 7.865], [7.739, 8.001, 7.851], [3.088, 5.329, 7.936], [6.136, 5.327, 7.958], [9.257, 7.058, 9.232], [9.137, 0.38, 9.654], [7.809, 2.401, 9.681], [10.561, 2.439, 9.721], [4.314, 2.168, 9.836], [12.459, 5.316, 9.852], [5.936, 5.245, 9.868], [2.249, 0.433, 11.132], [6.516, 0.794, 11.213], [9.18, 4.805, 11.262], [4.686, 6.926, 11.356], [4.54, 4.336, 11.496], [6.768, 3.39, 11.46], [2.226, 3.599, 11.476], [9.11, 7.471, 11.735], [9.133, 1.994, 12.509], [11.452, 6.097, 12.533], [6.869, 5.951, 12.586], [4.444, 1.988, 12.856], [2.141, 0.67, 13.46], [6.846, 0.699, 13.493], [9.14, 4.681, 13.534], [4.506, 4.698, 13.685], [4.523, 7.334, 14.448], [2.151, 3.373, 14.505], [6.842, 3.327, 14.522], [9.12, 7.308, 14.526], [11.429, 6.013, 15.307], [9.13, 2.001, 15.242], [6.817, 6.006, 15.315], [4.494, 2.012, 15.383], [2.186, 0.679, 16.294], [4.492, 4.689, 16.349], [6.829, 0.643, 16.303], [9.121, 4.675, 16.328], [9.12, 7.34, 17.19], [6.819, 3.328, 17.167], [4.511, 7.346, 17.17], [2.19, 3.338, 17.183], [9.144, 1.989, 18.038], [11.428, 6.009, 18.095], [4.489, 1.992, 18.065], [6.816, 6.042, 18.046], [2.207, 0.683, 19.023], [4.492, 4.693, 19.034], [6.822, 0.653, 19.025], [9.155, 4.687, 19.035], [6.83, 3.347, 19.735], [9.132, 7.344, 19.922], [2.207, 3.343, 19.914], [4.528, 7.354, 19.915]]}}, {"contact_face": "(111)", "contact_strains_percent": [4.1, 4.1], "area_angstrom2": 57.4, "formula": "C56Ru20Sc22Si64", "electron_barrier_eV": 1.72, "hole_barrier_eV": 1.19, "interface_energy_J_per_m2": 1.05, "rough_electron_barrier_at_the_opposite_face_eV": 1.14, "k_mesh": [4, 4, 1], "largest_force_eV_per_angstrom": 0.102, "relaxation_settled": true, "thickest_mixed_layer_angstrom": 0.9, "contact_atoms": 42, "contact_atoms_over_3.6_angstrom_from_the_semiconductors": 25, "structure_from_the_learned_potential": {"lattice_angstrom": [[6.153, 5.329, 0.0], [-7.692, 2.664, 0.0], [5.302, 0.411, 35.242]], "species": ["Ru", "Ru", "Ru", "Sc", "Sc", "Sc", "Ru", "Ru", "Si", "Sc", "Sc", "Sc", "Si", "Si", "Si", "Si", "Si", "Si", "Si", "C", "C", "C", "C", "C", "C", "C", "Si", "Si", "Si", "Si", "Si", "Si", "Si", "C", "C", "C", "C", "C", "C", "C", "Si", "Si", "Si", "Si", "Si", "Si", "Si", "C", "C", "C", "C", "C", "C", "C", "Si", "Si", "Si", "Si", "Si", "Si", "Si", "C", "C", "C", "C", "C", "C", "C", "Si", "Si", "Si", "Si", "Si", "Si", "Si", "C", "C", "C", "C", "C", "C", "C", "Si", "Si", "Si", "Si", "Si", "Si", "Si", "C", "C", "C", "C", "C", "C", "C", "Si", "Si", "Si", "Si", "Si", "Si", "Si", "C", "C", "C", "C", "C", "C", "C", "Si", "Si", "Si", "Si", "Si", "Si", "Si", "C", "C", "C", "C", "C", "C", "C", "Si", "Si", "Si", "Si", "Si", "Si", "Sc", "Si", "Ru", "Ru", "Ru", "Sc", "Sc", "Sc", "Ru", "Ru", "Ru", "Sc", "Sc", "Sc", "Ru", "Ru", "Ru", "Sc", "Sc", "Sc", "Ru", "Ru", "Ru", "Sc", "Sc", "Sc", "Ru", "Ru", "Ru", "Sc", "Sc", "Sc"], "cartesian_positions_angstrom": [[1.886, 6.682, -14.887], [-2.712, 5.791, -14.843], [0.308, 2.221, -14.823], [-0.674, 7.601, -14.138], [-2.242, 3.163, -14.112], [2.42, 4.003, -14.055], [-4.864, 4.068, -13.045], [-0.119, 4.694, -12.772], [0.699, 2.383, -12.56], [1.601, 6.732, -12.437], [-1.501, 0.773, -12.421], [-2.727, 5.604, -12.396], [-4.656, 4.371, -10.58], [1.441, 4.436, -10.529], [-1.39, 4.393, -10.409], [-0.093, 7.12, -10.364], [-3.019, 1.824, -10.352], [0.069, 1.8, -10.298], [4.563, 4.456, -10.285], [3.006, 3.525, -9.848], [1.52, 6.245, -9.842], [-3.039, 3.6, -9.805], [-1.504, 0.909, -9.743], [-1.574, 6.186, -9.748], [-6.138, 3.535, -9.715], [0.044, 3.54, -9.649], [3.05, 3.54, -7.921], [1.533, 6.226, -7.912], [-3.069, 3.575, -7.903], [-1.553, 6.209, -7.855], [-6.139, 3.546, -7.844], [-1.53, 0.898, -7.847], [0.015, 3.554, -7.805], [3.069, 5.324, -7.289], [-4.595, 2.662, -7.263], [-3.098, 5.337, -7.26], [0.004, 5.342, -7.244], [-1.536, 7.99, -7.242], [-1.545, 2.674, -7.24], [1.546, 2.656, -7.223], [-4.606, 2.662, -5.358], [-3.084, 5.332, -5.358], [-1.543, 2.668, -5.345], [0.005, 5.337, -5.348], [0.001, -0.001, -5.345], [1.547, 2.663, -5.339], [3.073, 5.326, -5.368], [-6.148, 3.548, -4.72], [3.079, 3.557, -4.719], [-3.078, 3.557, -4.72], [-1.541, 6.215, -4.722], [-1.543, 0.887, -4.726], [0.002, 3.554, -4.721], [1.544, 6.218, -4.724], [-6.153, 3.553, -2.831], [3.077, 3.553, -2.831], [-3.077, 3.553, -2.831], [-1.538, 6.217, -2.831], [-1.538, 0.888, -2.831], [0.0, 3.553, -2.831], [1.538, 6.217, -2.831], [0.0, 1.776, -2.204], [1.538, 4.441, -2.204], [-4.615, 4.441, -2.204], [4.615, 4.441, -2.204], [-3.077, 1.776, -2.204], [-1.538, 4.441, -2.204], [0.0, 7.105, -2.204], [0.0, 1.776, -0.317], [1.538, 4.441, -0.317], [-4.615, 4.441, -0.317], [4.615, 4.441, -0.317], [-3.077, 1.776, -0.317], [-1.538, 4.441, -0.317], [0.0, 7.105, -0.317], [-4.615, 2.664, 0.307], [-3.077, 5.329, 0.307], [-1.538, 2.664, 0.307], [0.0, 5.329, 0.307], [0.0, 0.0, 0.307], [1.538, 2.664, 0.307], [3.077, 5.329, 0.307], [-4.615, 2.664, 2.2], [-3.077, 5.329, 2.2], [-1.538, 2.664, 2.2], [0.0, 5.329, 2.2], [0.0, 0.0, 2.2], [1.538, 2.664, 2.2], [3.077, 5.329, 2.2], [0.0, 1.776, 2.831], [1.538, 4.441, 2.831], [-4.615, 4.441, 2.831], [4.615, 4.441, 2.831], [-3.077, 1.776, 2.831], [-1.538, 4.441, 2.831], [0.0, 7.105, 2.831], [-0.008, 1.775, 4.727], [1.534, 4.427, 4.722], [-4.603, 4.441, 4.722], [4.607, 4.448, 4.722], [-3.072, 1.781, 4.727], [-1.535, 4.432, 4.727], [0.0, 7.103, 4.7], [-6.147, 3.551, 5.314], [3.077, 3.55, 5.366], [-3.071, 3.557, 5.378], [-1.542, 6.22, 5.315], [-1.547, 0.888, 5.378], [0.002, 3.542, 5.378], [1.536, 6.208, 5.315], [-6.136, 3.54, 7.182], [1.521, 6.202, 7.183], [-1.541, 6.234, 7.184], [3.077, 3.549, 7.264], [-3.044, 3.539, 7.302], [-0.025, 3.525, 7.303], [-1.547, 0.918, 7.303], [-4.617, 2.637, 7.805], [-0.02, 5.338, 7.807], [-7.671, 2.671, 7.807], [1.566, 2.626, 7.872], [-3.062, 5.365, 7.873], [3.033, 5.319, 7.874], [-1.539, 2.661, 7.959], [-4.76, 2.371, 9.668], [-0.183, 5.595, 9.669], [-7.366, 2.683, 9.67], [1.519, 2.346, 9.745], [2.816, 5.5, 9.747], [-2.792, 5.463, 9.747], [-1.536, 2.658, 10.301], [3.076, 3.546, 11.222], [0.822, 4.227, 11.216], [-4.074, 3.918, 11.219], [4.793, 5.156, 11.219], [0.955, 1.626, 12.342], [2.484, 6.336, 12.345], [-1.898, 5.329, 12.343], [-1.537, 2.653, 13.026], [0.0, 7.093, 13.102], [3.075, 3.543, 13.411], [5.097, 5.302, 14.12], [0.542, 4.409, 14.109], [-4.099, 3.575, 14.113], [-2.035, 5.314, 14.958], [1.016, 1.748, 14.962], [2.56, 6.219, 14.964], [-1.537, 2.65, 15.826], [0.007, 7.095, 15.825], [3.073, 3.542, 15.988], [5.129, 5.321, 16.791], [0.51, 4.423, 16.766], [-4.098, 3.536, 16.778], [-2.036, 5.314, 17.61], [1.004, 1.739, 17.634], [2.575, 6.229, 17.637], [-1.544, 2.648, 18.566], [0.005, 7.088, 18.589], [3.078, 3.539, 18.609], [5.152, 5.286, 19.444], [0.492, 4.45, 19.358], [-4.092, 3.554, 19.393]]}, "structure_relaxed_in_r2scan": {"lattice_angstrom": [[6.153, 5.329, 0.0], [-7.692, 2.664, 0.0], [5.285, 0.433, 35.231]], "species": ["Ru", "Ru", "Ru", "Sc", "Sc", "Sc", "Ru", "Ru", "Si", "Sc", "Sc", "Sc", "Si", "Si", "Si", "Si", "Si", "Si", "Si", "C", "C", "C", "C", "C", "C", "C", "Si", "Si", "Si", "Si", "Si", "Si", "Si", "C", "C", "C", "C", "C", "C", "C", "Si", "Si", "Si", "Si", "Si", "Si", "Si", "C", "C", "C", "C", "C", "C", "C", "Si", "Si", "Si", "Si", "Si", "Si", "Si", "C", "C", "C", "C", "C", "C", "C", "Si", "Si", "Si", "Si", "Si", "Si", "Si", "C", "C", "C", "C", "C", "C", "C", "Si", "Si", "Si", "Si", "Si", "Si", "Si", "C", "C", "C", "C", "C", "C", "C", "Si", "Si", "Si", "Si", "Si", "Si", "Si", "C", "C", "C", "C", "C", "C", "C", "Si", "Si", "Si", "Si", "Si", "Si", "Si", "C", "C", "C", "C", "C", "C", "C", "Si", "Si", "Si", "Si", "Si", "Si", "Sc", "Si", "Ru", "Ru", "Ru", "Sc", "Sc", "Sc", "Ru", "Ru", "Ru", "Sc", "Sc", "Sc", "Ru", "Ru", "Ru", "Sc", "Sc", "Sc", "Ru", "Ru", "Ru", "Sc", "Sc", "Sc", "Ru", "Ru", "Ru", "Sc", "Sc", "Sc"], "cartesian_positions_angstrom": [[1.907, 6.679, -14.891], [-2.692, 5.771, -14.87], [0.323, 2.211, -14.847], [-0.666, 7.586, -14.166], [-2.226, 3.16, -14.147], [2.45, 3.992, -14.079], [-4.874, 4.058, -13.02], [-0.072, 4.707, -12.777], [0.707, 2.408, -12.585], [1.596, 6.78, -12.428], [-1.489, 0.795, -12.42], [-2.693, 5.578, -12.421], [-4.643, 4.376, -10.563], [1.442, 4.446, -10.528], [-1.406, 4.386, -10.414], [-0.114, 7.116, -10.411], [-3.028, 1.818, -10.345], [0.071, 1.808, -10.289], [4.566, 4.441, -10.315], [3.006, 3.53, -9.834], [1.514, 6.252, -9.839], [-3.044, 3.586, -9.786], [-1.504, 0.902, -9.763], [-1.579, 6.18, -9.743], [-6.145, 3.533, -9.719], [0.037, 3.54, -9.646], [3.047, 3.538, -7.916], [1.528, 6.232, -7.912], [-3.071, 3.571, -7.889], [-1.556, 6.204, -7.857], [-6.145, 3.548, -7.849], [-1.53, 0.894, -7.852], [0.011, 3.553, -7.805], [3.067, 5.327, -7.289], [-4.603, 2.665, -7.255], [-3.098, 5.335, -7.251], [0.002, 5.342, -7.241], [-1.539, 7.987, -7.242], [-1.545, 2.668, -7.234], [1.542, 2.657, -7.218], [-4.61, 2.662, -5.356], [-3.086, 5.331, -5.354], [-1.544, 2.666, -5.343], [0.002, 5.337, -5.348], [-0.002, -0.002, -5.347], [1.544, 2.662, -5.338], [3.071, 5.327, -5.368], [-6.152, 3.548, -4.72], [3.076, 3.558, -4.72], [-3.079, 3.556, -4.72], [-1.542, 6.215, -4.722], [-1.543, 0.886, -4.726], [-0.0, 3.555, -4.72], [1.542, 6.218, -4.724], [-6.153, 3.553, -2.831], [3.077, 3.553, -2.831], [-3.077, 3.553, -2.831], [-1.538, 6.217, -2.831], [-1.538, 0.888, -2.831], [0.0, 3.553, -2.831], [1.538, 6.217, -2.831], [0.0, 1.776, -2.204], [1.538, 4.441, -2.204], [-4.615, 4.441, -2.204], [4.615, 4.441, -2.204], [-3.077, 1.776, -2.204], [-1.538, 4.441, -2.204], [0.0, 7.105, -2.204], [0.0, 1.776, -0.317], [1.538, 4.441, -0.317], [-4.615, 4.441, -0.317], [4.615, 4.441, -0.317], [-3.077, 1.776, -0.317], [-1.538, 4.441, -0.317], [0.0, 7.105, -0.317], [-4.615, 2.664, 0.307], [-3.077, 5.329, 0.307], [-1.538, 2.664, 0.307], [0.0, 5.329, 0.307], [0.0, 0.0, 0.307], [1.538, 2.664, 0.307], [3.077, 5.329, 0.307], [-4.615, 2.664, 2.2], [-3.077, 5.329, 2.2], [-1.538, 2.664, 2.2], [0.0, 5.329, 2.2], [0.0, 0.0, 2.2], [1.538, 2.664, 2.2], [3.077, 5.329, 2.2], [0.0, 1.776, 2.831], [1.538, 4.441, 2.831], [-4.615, 4.441, 2.831], [4.615, 4.441, 2.831], [-3.077, 1.776, 2.831], [-1.538, 4.441, 2.831], [0.0, 7.105, 2.831], [-0.007, 1.777, 4.729], [1.536, 4.429, 4.723], [-4.604, 4.442, 4.723], [4.608, 4.447, 4.724], [-3.07, 1.78, 4.728], [-1.535, 4.432, 4.728], [0.0, 7.104, 4.702], [-6.147, 3.552, 5.316], [3.077, 3.55, 5.361], [-3.073, 3.556, 5.371], [-1.541, 6.22, 5.314], [-1.543, 0.885, 5.372], [0.004, 3.547, 5.374], [1.536, 6.211, 5.312], [-6.137, 3.538, 7.182], [1.524, 6.208, 7.177], [-1.534, 6.231, 7.18], [3.077, 3.548, 7.261], [-3.042, 3.534, 7.294], [-0.029, 3.528, 7.299], [-1.542, 0.921, 7.296], [-4.619, 2.637, 7.815], [-0.016, 5.345, 7.819], [-7.666, 2.666, 7.818], [1.561, 2.626, 7.869], [-3.057, 5.361, 7.866], [3.036, 5.321, 7.863], [-1.538, 2.661, 7.944], [-4.703, 2.368, 9.683], [-0.164, 5.588, 9.689], [-7.396, 2.687, 9.687], [1.476, 2.369, 9.73], [2.844, 5.528, 9.722], [-2.796, 5.415, 9.726], [-1.542, 2.656, 10.317], [3.073, 3.55, 11.173], [0.807, 4.202, 11.234], [-4.06, 3.929, 11.234], [4.768, 5.186, 11.234], [0.95, 1.612, 12.339], [2.467, 6.338, 12.346], [-1.887, 5.335, 12.33], [-1.544, 2.655, 13.075], [0.004, 7.094, 13.15], [3.08, 3.542, 13.382], [5.084, 5.298, 14.119], [0.547, 4.39, 14.102], [-4.088, 3.589, 14.116], [-2.018, 5.321, 14.946], [1.009, 1.74, 14.954], [2.556, 6.226, 14.961], [-1.535, 2.658, 15.821], [0.009, 7.093, 15.828], [3.064, 3.549, 15.979], [5.12, 5.33, 16.777], [0.513, 4.426, 16.748], [-4.106, 3.542, 16.775], [-2.04, 5.324, 17.588], [1.004, 1.74, 17.63], [2.57, 6.228, 17.628], [-1.554, 2.659, 18.533], [-0.0, 7.091, 18.569], [3.088, 3.547, 18.587], [5.159, 5.313, 19.431], [0.491, 4.446, 19.337], [-4.104, 3.558, 19.409]]}}], "notes_on_the_results": {"notes": ["in 2 of its 3 cells the two crystals have mixed, so the interface isn't abrupt: the barrier there is that of the mixed layer found, and not of the contact's own crystal and face, and the interface energy includes the heat of that reaction, as far as this thin cell and short search let it go", "the search could add or remove atoms at the chemical potentials given, as if from a reservoir, and the interface energy includes what that gained; had the two crystals been their only source, with pure elements left over, the same cells would give 1.55 J/m², or less if those elements reacted in turn"]}, "run_times": ["structure search with the learned potential PET-MAD, 3 runs (162 to 210 atoms): 676 to 837 s each on 16 vCPUs (AMD EPYC).", "r²SCAN relaxation in our DFT code, 3 runs (162 to 210 atoms): 110 to 316 s each on 16 vCPUs (Intel Xeon).", "r²SCAN single point in our DFT code (167 atoms): 1,026 s on 16 vCPUs (Intel Xeon).", "r²SCAN single point in our DFT code, 2 runs (162 to 210 atoms): 129 to 503 s each on 16 vCPUs (Intel Xeon)."]}